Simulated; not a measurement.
{"formula": "RbAg7Br12", "space_group": "Im-3", "property": "magnetic ground state among collinear orders", "method": {"name": "r²SCAN+rVV10", "program": "dft", "known_error": "On oxides and halides that come out as metals without a U in our tests, it told rightly whether a magnet has a net moment or is an antiferromagnet in 25 of 44, and gave moments to 32 of 38 that have no magnetic order. Its competing phases and elements may have used any of our builds. Put on one zero, their energies agreed within 0.13 meV per atom in nine of ten, but about one magnetic run in fifty ended in another state."}, "notes": ["The moments are spins alone, and a site's is that within a sphere whose radius is about 0.4 of its atom's shortest bond.", "A label such as Ag1 counts that element's sites, in the structure's order.", "The polarisation is averaged over about 0.1 eV.", "Without a U, r²SCAN+rVV10 can turn an insulating oxide or halide with moments into a metal.", "r²SCAN+rVV10 can give a metal moments that are too large, or that the real one lacks, and can choose the wrong order."], "caution": "Some of these results are doubtful; see the notes after them.", "values": {"magnetic_order": "ferromagnetic", "kind_of_order_is_decided_in_this_method": false, "net_moment_μB_per_formula_unit": 1.16, "magnetisation_T": 0.025, "site_moments_μB": {"Ag1": 0.1, "Ag2": 0.03, "Br": 0.05}, "spin_polarisation_at_fermi_level_percent": 0, "list_of_orders": [{"order": "parallel spins", "energy_meV_per_magnetic_atom": 0}, {"order": "no moments", "energy_meV_per_magnetic_atom": 3.7}]}, "structure": {"cell": {"a": 10.233}, "sites": [["Rb", "2a", 0, 0, 0], ["Ag", "6b", 0, 0.5, 0.5], ["Ag", "8c", 0.25, 0.25, 0.25], ["Br", "24g", 0, 0.1804, 0.3124]], "relaxed_in": "r²SCAN+rVV10", "starting_structure": "a calculated one from the Alexandria database"}, "ground_state": {"method": "r²SCAN+rVV10", "program": "dft", "energy_above_hull_meV_per_atom": 13}, "notes_on_the_results": {"notes": ["By their coarse meshes of k-points, the list's energies can be several meV off.", "The magnetic order is undecided, since the lowest states are too close to rank with confidence. One of them has no moments, and the values are for another.", "This is the lowest state found from eight collinear starts. The list's distances and energies, per magnetic atom, are from rougher runs with fewer k-points, on the structure relaxed from parallel spins. With the full k-points, and relaxed only where that promised a gain, the best other state lies 2.0 meV per magnetic atom higher. The atoms that count as magnetic here are 3/7 of the Ag.", "It isn't a half-metal: the majority spin has a gap of 2.31 eV, but the Fermi level lies 0.23 eV below it."]}}